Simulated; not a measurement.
{"formula": "HfTi2Ni2Pd2As4", "space_group": "Pm", "property": "plasma frequency and Fermi velocity", "method": {"name": "r²SCAN", "program": "The DFT code and BoltzTraP2 26.3.1", "known_error": "In our tests on 28 metals, its plasma frequencies missed the measured ones by 13% in the median and were mostly too high, most of all in the magnets Fe and FeSn, at 1.7 and 2.6 times the measured."}, "notes": ["BoltzTraP2 interpolated the bands from 819 irreducible k-points. The sums over the Fermi surface are at 300 K, without spin–orbit coupling. The plasma frequency is Drude's, unscreened. All electrons are taken to have one mean free path λ, which isn't calculated. Correlations that make electrons heavier are left out."], "caution": "Some of these results are doubtful; see the notes after them.", "structure": {"cell": {"a": 6.364, "b": 3.791, "c": 7.304, "beta": 90.6}, "sites": [["Hf", "1a", 0, 0, 0], ["Ti", "1b", 0.0756, 0.5, 0.6126], ["Ti", "1b", 0.5637, 0.5, 0.4907], ["Ni", "1a", 0.9202, 0, 0.3645], ["Ni", "1b", 0.1605, 0.5, 0.2549], ["Pd", "1a", 0.3819, 0, 0.7416], ["Pd", "1b", 0.6832, 0.5, 0.8767], ["As", "1a", 0.2957, 0, 0.4035], ["As", "1a", 0.794, 0, 0.6621], ["As", "1b", 0.2872, 0.5, 0.9471], ["As", "1b", 0.776, 0.5, 0.2073]], "relaxed_in": "r²SCAN", "starting_structure": "a calculated one from the Open Quantum Materials Database"}, "values": {"plasma_frequency_eV": 0.74, "rms_fermi_velocity_1e5_m_per_s": 1.72, "resistivity_times_mean_free_path_1e-16_ohm_m2": 167, "lowest_plasma_frequency_eV": 0.54, "highest_plasma_frequency_eV": 0.96, "resistivity_times_mean_free_path_along_best_axis_1e-16_ohm_m2": 106, "resistivity_times_mean_free_path_along_worst_axis_1e-16_ohm_m2": 273}, "ground_state": {"method": "r²SCAN", "program": "dft", "energy_above_hull_meV_per_atom": 7, "magnetic_order": "none"}, "notes_on_the_results": {"notes": ["The plasma frequency is 0.96 eV along b, 0.67 at 9° from [10−1] and 0.54 along [101], with a root mean square of 0.74. On their own k-mesh, these sums have 0.11 states per eV and atom at the Fermi level.", "The resistivity times λ is 106 × 10⁻¹⁶ Ω m² along b, 206 at 7° from [10−1] and 273 along [101], with a harmonic mean of 167.", "In this method it has few carriers, whose number rests on a slight overlap of the bands, so these figures are only rough.", "The remaining notes are on the crystal's structure and ground state.", "The ground state's bands, in r²SCAN, touch or overlap only slightly, and that functional can close a real gap."]}, "run_times": {"this_property": ["r²SCAN single point with band energies, 5 runs (11 atoms, 252 k-points): from 30 s (bands at 322 k-points) to 59 s (bands at 819 k-points) on 16 vCPUs (AMD EPYC), summing to 3.4 min.", "BoltzTraP2, band interpolation and Boltzmann transport, 3 runs (11 atoms, 4 bands): from 4 s (124 irreducible k-points) to 7 s (819 irreducible k-points) on 4 vCPUs (AMD EPYC), summing to 15 s.", "Together these used 55 vCPU-minutes."]}}